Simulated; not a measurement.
{"material": "amorphous Zn₇₈Ga₁₂W₁₀ oxide", "nominal_atomic_percent": {"Ga": 5.31, "O": 55.75, "W": 4.42, "Zn": 34.51}, "how_its_cells_were_made": "The learned potential PET-MAD-S 1.6 cooled 6 melts of about 99 atoms (starting temperature 2400 to 2600 K) at 53 to 56 K/ps, with its pressure corrected to DFT's, to 45% of their starting temperature, and then to 300 K in a few ps. VASP, in r²SCAN+rVV10 without spin, then relaxed each glass's atoms and volume at 0 K. Springs kept the hot anions from pairing. So fast a quench leaves more disorder than a real glass has, and the composition may really crystallise or unmix.", "cell": "Number 1 of 6. One cell's values scatter about the glass's.", "atoms_in_the_cell": {"Ga": 6, "O": 56, "W": 4, "Zn": 35}, "structure": {"method": "A learned potential's quench, last relaxed in r²SCAN+rVV10 by our DFT code.", "cubic_cell_side_angstrom": 10.735, "positions_angstrom": {"Ga": [[6.38, 6.45, 9.97], [0.78, 6.03, 9.34], [2.8, 7.34, 5.77], [0.47, 10.38, 4.8], [6.36, 3.41, 3.76], [2.65, 3.12, 9.23]], "O": [[0.19, 5.96, 3.26], [5.14, 7.66, 3.72], [3.71, 3.85, 10.57], [0.63, 3.46, 1.41], [2.77, 8.05, 2.43], [2.24, 10.07, 10.7], [0.37, 9.6, 3.08], [1.83, 0.52, 5.65], [7.58, 0.3, 4.11], [3.04, 0.73, 8.1], [2.88, 1.52, 2.1], [8.63, 4.09, 7.61], [0.62, 4.15, 5.78], [6.64, 2.55, 2.15], [2.17, 3.0, 3.97], [5.19, 2.55, 4.86], [5.75, 5.65, 6.19], [3.07, 6.14, 4.41], [2.82, 6.3, 7.28], [10.01, 5.98, 10.46], [7.96, 3.66, 4.66], [7.71, 6.53, 8.66], [3.58, 3.54, 7.63], [6.09, 2.37, 8.42], [7.35, 7.73, 0.24], [5.31, 10.18, 1.61], [0.02, 0.4, 8.62], [4.91, 6.74, 1.15], [8.87, 2.92, 10.22], [7.01, 10.55, 9.34], [10.4, 8.77, 0.4], [5.27, 0.42, 6.96], [8.51, 5.19, 2.14], [1.73, 9.07, 8.2], [1.25, 4.3, 8.94], [2.89, 5.25, 2.05], [5.47, 4.97, 3.21], [1.34, 8.32, 5.31], [6.74, 4.69, 10.49], [8.31, 1.25, 6.85], [0.1, 6.54, 7.74], [2.14, 6.98, 10.14], [9.27, 8.73, 8.18], [1.68, 1.79, 10.01], [8.72, 6.27, 5.66], [4.74, 1.31, 10.22], [4.6, 9.46, 9.17], [4.07, 8.49, 6.47], [4.75, 6.46, 9.17], [10.45, 1.37, 4.27], [8.83, 8.47, 2.79], [8.14, 10.46, 1.23], [9.86, 9.63, 5.77], [4.39, 10.62, 4.39], [10.56, 0.73, 1.35], [7.04, 8.78, 5.86]], "W": [[4.3, 6.25, 2.8], [5.38, 0.3, 8.81], [9.81, 9.85, 1.68], [1.69, 10.71, 9.04]], "Zn": [[9.99, 5.15, 6.73], [8.03, 6.99, 1.88], [3.71, 0.39, 0.87], [9.1, 5.36, 4.01], [1.91, 4.63, 7.06], [3.43, 10.32, 6.14], [6.6, 9.49, 0.36], [6.17, 10.57, 5.34], [0.84, 1.92, 2.7], [10.65, 2.34, 10.66], [9.12, 10.47, 7.52], [6.72, 0.64, 2.41], [8.4, 9.18, 4.54], [5.09, 2.56, 6.74], [3.66, 1.69, 3.92], [1.97, 8.33, 0.73], [2.66, 3.36, 1.51], [1.61, 4.82, 4.0], [5.51, 3.26, 10.06], [8.09, 7.6, 7.05], [4.54, 5.33, 7.58], [8.65, 1.76, 5.02], [5.65, 7.49, 5.65], [1.06, 7.69, 3.46], [4.22, 9.3, 3.03], [3.57, 5.79, 10.69], [1.07, 2.31, 5.46], [8.64, 4.84, 9.4], [3.46, 7.91, 8.48], [8.13, 2.35, 8.38], [7.82, 3.62, 1.06], [7.41, 4.8, 6.31], [9.07, 7.7, 9.76], [0.16, 8.32, 7.0], [10.48, 5.17, 1.49]]}}, "density": {"method": "The volume that VASP's r²SCAN+rVV10 gave after the learned potential's quench.", "known_error": "It was 4% from the measured density (root mean square) in 45 oxide glasses and dense films.", "g_per_cm3": 5.82}, "thermal_conductivity": {"method": "Calculated by the harmonic theory of Allen and Feldman, in r²SCAN+rVV10 without spin, by our plane-wave PAW DFT code. That relaxed the cell's atoms again at its volume, to 0.003 eV/Å, and found its force constants by perturbation theory, at 500 eV and Γ. They were interpolated to 4×4×4 wavevectors, with the long-ranged forces of the Born charges. A mode's diffusivity sums its couplings to the others by the heat flux, and we gave that sum's delta function a Gaussian's standard deviation of 0.93 meV, which is four spacings of the lower half of the modes. The modes have Bose–Einstein statistics, and the structure is frozen at every temperature. Anharmonicity, the long free paths of sound waves, any electrons' heat and a film's interfaces are left out.", "known_error": "It usually reads low, and it failed its check on films. For about 55 bulk oxide glasses at room temperature, it gave a median 0.8 of the measured value, and 0.65 to 1.1 for eight in ten. About a quarter of those were measured as diffusivities, which we multiplied by our own heat capacities. For 19 oxide and nitride films the median was 0.8 too, but that range was 0.5 to 1.6, and it predicted the changes between one laboratory's films no better than assuming none. In–Zn and In–Ga–Zn oxides read 0.45 to 0.75, and no oxide of Hf or Zr could be checked. Other temperatures are nearly unchecked, and the cold values can be much lower still, as Si₃N₄'s was at 100 K.", "at_300_k_w_per_m_k": 0.729, "along_x_y_and_z_at_300_k_w_per_m_k": [0.675, 0.752, 0.759], "by_temperature_w_per_m_k": {"100 K": 0.445, "150 K": 0.564, "200 K": 0.641, "250 K": 0.693, "300 K": 0.729, "400 K": 0.772, "500 K": 0.796, "600 K": 0.81}}, "dielectric_response": {"method": "Perturbation theory in r²SCAN+rVV10 by our DFT code, on a shifted 2×2×2 mesh, with the ions' part from the harmonic modes at Γ. One soft mode can dominate that part in a cell.", "known_error": "These weren't themselves checked against measurements. In 356 oxide cells both constants were a median 2% above those of a method in VASP, whose static constant erred by about 25% against measured oxides. That one was 1.6 to 1.8 times too high for five of nine films with much La or Zr, and only 0.4 to 0.6 of the four highest measured constants, those of Nb₂O₅, SrTa₂O₆, LaLuO₃ and a bismuth borate.", "electronic_dielectric_constant": 4.09, "static_dielectric_constant": 16.0, "mean_born_charges_e": {"Ga": 2.93, "O": -2.05, "W": 5.5, "Zn": 2.15}}, "run_times": ["r²SCAN+rVV10 relaxation, perturbation theory with a field and Allen–Feldman sums in our DFT code (101 atoms): 737 s on 16 vCPUs (AMD EPYC)."]}